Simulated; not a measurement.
{"series": "Permittivity and gap: rutile TiO₂, as a (101) film strained 25% of the way to the lattice of an electrode", "what_changes": "the electrode", "about": "These values are gathered from the members' own records, and the series may have further members that aren't given here. A pair of members is compared in the methods that have both. The methods disagree on it if two put it in opposite orders, each by more than any stated margin, and it's otherwise too close to tell if one is within that margin. Signs are counted likewise. A percentage is null where the mean size is within the margin. Agreement between methods doesn't show that they're right.", "quantities": [{"quantity": "1000 over the static permittivity normal to the film", "methods_and_checks": ["DFT in VASP at 0 K, in small ordered cells, from structures that the learned potential PET-MAD proposed. Each functional has its own relaxations. A ferroelectric cell's permittivity is that of one frozen domain. So a dopant or strain that makes it more polar can lower it here, and yet raise it at room temperature, by bringing the Curie point nearer. No such permittivity has a check against measurements. Of the checks against measurements that bear on such cells, r²SCAN+rVV10 passed 1 and missed 3, as the members' records say. Undoped rutile TiO₂ is much too soft here. Its permittivity in r²SCAN+rVV10 is about 270 along a and 440 along c, against a measured 90 and 167 at room temperature, and 115 and 251 at 4 K (Samara and Peercy). So it probably turns polar too readily with strain or dopants. In PBEsol even the stress-free crystal distorts, by its vibration at (½, ½, ¼), which the real one doesn't."], "members": [{"member": "IrO₂", "note": "Its own record lists a doubt.", "r²SCAN+rVV10": 2.7, "LDA": 3.5}, {"member": "MoO₂", "note": "Its own record lists a doubt.", "r²SCAN+rVV10": 2.9, "LDA": 2.5}, {"member": "RhO₂", "note": "Its own record lists a doubt.", "r²SCAN+rVV10": 2.8, "LDA": 3.6}, {"member": "RuO₂", "note": "Its own record lists a doubt.", "r²SCAN+rVV10": 2.8, "LDA": 3.6}, {"member": "SnO₂", "note": "Its own record lists a doubt.", "r²SCAN+rVV10": 3.0, "LDA": 2.2}, {"member": "WO₂", "note": "Its own record lists a doubt.", "r²SCAN+rVV10": 3.1, "LDA": 2.2}]}, {"quantity": "1000 over the mean static permittivity", "methods_and_checks": ["DFT in VASP at 0 K, in small ordered cells, from structures that the learned potential PET-MAD proposed. Each functional has its own relaxations. A ferroelectric cell's permittivity is that of one frozen domain. So a dopant or strain that makes it more polar can lower it here, and yet raise it at room temperature, by bringing the Curie point nearer. No such permittivity has a check against measurements. Of the checks against measurements that bear on such cells, r²SCAN+rVV10 passed 1 and missed 3, as the members' records say. Undoped rutile TiO₂ is much too soft here. Its permittivity in r²SCAN+rVV10 is about 270 along a and 440 along c, against a measured 90 and 167 at room temperature, and 115 and 251 at 4 K (Samara and Peercy). So it probably turns polar too readily with strain or dopants. In PBEsol even the stress-free crystal distorts, by its vibration at (½, ½, ¼), which the real one doesn't."], "members": [{"member": "IrO₂", "note": "Its own record lists a doubt.", "r²SCAN+rVV10": 3.3, "LDA": 4.4}, {"member": "MoO₂", "note": "Its own record lists a doubt.", "r²SCAN+rVV10": 3.0, "LDA": 2.4}, {"member": "RhO₂", "note": "Its own record lists a doubt.", "r²SCAN+rVV10": 3.5, "LDA": 4.6}, {"member": "RuO₂", "note": "Its own record lists a doubt.", "r²SCAN+rVV10": 3.5, "LDA": 4.5}, {"member": "SnO₂", "note": "Its own record lists a doubt.", "r²SCAN+rVV10": 2.9, "LDA": 1.9}, {"member": "WO₂", "note": "Its own record lists a doubt.", "r²SCAN+rVV10": 3.1, "LDA": 1.9}]}, {"quantity": "the permittivity between fields of ±1 MV/cm normal to the film", "methods_and_checks": ["DFT in VASP at 0 K, in small ordered cells, from structures that the learned potential PET-MAD proposed. Each functional has its own relaxations. Of the checks against measurements that bear on such cells, r²SCAN+rVV10 passed none and missed 1, as the members' records say."], "members": [{"member": "IrO₂", "note": "Its own record lists a doubt.", "r²SCAN+rVV10": 268.0, "LDA": 234.0}, {"member": "MoO₂", "note": "Its own record lists a doubt.", "r²SCAN+rVV10": 310.0, "LDA": 275.0}, {"member": "RhO₂", "note": "Its own record lists a doubt.", "r²SCAN+rVV10": 265.0, "LDA": 231.0}, {"member": "RuO₂", "note": "Its own record lists a doubt.", "r²SCAN+rVV10": 265.0, "LDA": 231.0}, {"member": "SnO₂", "note": "Its own record lists a doubt.", "r²SCAN+rVV10": 313.0, "LDA": 282.0}, {"member": "WO₂", "note": "Its own record lists a doubt.", "r²SCAN+rVV10": 317.0, "LDA": 282.0}], "agreement": {"margin": 8.5, "all methods": {"on_each_member's_sign": {"agree": 6, "disagree": 0}, "on_each_pair's_order": {"agree": 9, "disagree": 0, "too_close_to_tell": 6}}, "LDA against r²SCAN+rVV10": {"on_each_member's_sign": {"agree": 6, "disagree": 0}, "on_each_pair's_order": {"agree": 9, "disagree": 0, "too_close_to_tell": 6}, "mean_difference": -33.8, "mean_absolute_difference_as_percent_of_the_mean_size": 11.7, "mean_absolute_difference_in_changes_between_members_as_percent_of_their_mean_size": 5.2}}}, {"quantity": "the gap, in eV", "methods_and_checks": ["DFT in VASP at 0 K, in small ordered cells, from structures that the learned potential PET-MAD proposed. Each functional has its own relaxations, but for the hybrids and any G₀W₀, which are on the r²SCAN+rVV10 structures. Of the checks against measurements that bear on such cells, HSE06 passed 1 and missed none, as the members' records say."], "members": [{"member": "IrO₂", "note": "Its own record lists a doubt.", "r²SCAN+rVV10": 2.21, "LDA": 1.84, "HSE06": 3.41, "dielectric-dependent hybrid": 3.01}, {"member": "MoO₂", "note": "Its own record lists a doubt.", "r²SCAN+rVV10": 2.23, "LDA": 1.85, "HSE06": 3.42, "dielectric-dependent hybrid": 3.04}, {"member": "RhO₂", "note": "Its own record lists a doubt.", "r²SCAN+rVV10": 2.21, "LDA": 1.84, "HSE06": 3.41, "dielectric-dependent hybrid": 3.01}, {"member": "RuO₂", "note": "Its own record lists a doubt.", "r²SCAN+rVV10": 2.21, "LDA": 1.84, "HSE06": 3.41, "dielectric-dependent hybrid": 3.01}, {"member": "SnO₂", "note": "Its own record lists a doubt.", "r²SCAN+rVV10": 2.23, "LDA": 1.84, "HSE06": 3.41, "dielectric-dependent hybrid": 3.04}, {"member": "WO₂", "note": "Its own record lists a doubt.", "r²SCAN+rVV10": 2.24, "LDA": 1.86, "HSE06": 3.42, "dielectric-dependent hybrid": 3.05}], "agreement": {"margin": 0.02, "all methods": {"on_each_member's_sign": {"agree": 6, "disagree": 0}, "on_each_pair's_order": {"agree": 0, "disagree": 0, "too_close_to_tell": 15}}, "LDA against r²SCAN+rVV10": {"on_each_member's_sign": {"agree": 6, "disagree": 0}, "on_each_pair's_order": {"agree": 0, "disagree": 0, "too_close_to_tell": 15}, "mean_difference": -0.377, "mean_absolute_difference_as_percent_of_the_mean_size": 17.0, "mean_absolute_difference_in_changes_between_members_as_percent_of_their_mean_size": null}, "HSE06 against r²SCAN+rVV10": {"on_each_member's_sign": {"agree": 6, "disagree": 0}, "on_each_pair's_order": {"agree": 0, "disagree": 0, "too_close_to_tell": 15}, "mean_difference": 1.19, "mean_absolute_difference_as_percent_of_the_mean_size": 53.6, "mean_absolute_difference_in_changes_between_members_as_percent_of_their_mean_size": null}, "dielectric-dependent hybrid against r²SCAN+rVV10": {"on_each_member's_sign": {"agree": 6, "disagree": 0}, "on_each_pair's_order": {"agree": 3, "disagree": 0, "too_close_to_tell": 12}, "mean_difference": 0.805, "mean_absolute_difference_as_percent_of_the_mean_size": 36.2, "mean_absolute_difference_in_changes_between_members_as_percent_of_their_mean_size": null}}}]}